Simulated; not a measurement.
{"material": "amorphous Y₀.₈B₀.₂O₁.₅ on GaN", "family": "amorphous insulators on GaN and silicon carbide", "design": {"channel": "GaN", "host": "Y", "guest": "B", "share": 0.2, "nitrogen": 0}, "what": "one periodic stack of amorphous Y₀.₈B₀.₂O₁.₅ and GaN(0001), with two interfaces", "formula": "Ga120Y35B9H18N120O75", "method": "Quenched from the melt with the learned potential PET-MAD, and partly relaxed in r²SCAN with the channel's inner planes held. The barriers use this stack's line-up, HSE06 edges for the channel, and dielectric-dependent PBE0 edges for the vibrating glass. The channel is two mirrored halves, whose backs are capped with hydrogen and face each other across a gap.", "check_against_measurements": {"summary": "Barriers for holes were compared with 18 photoemission values from three groups, mostly of simple oxides on GaN. A change of insulator within one group's values was 0.63 eV off, against 1.03 eV for predicting no change, but among the metal oxides alone it was hardly better than predicting no change. Barriers for electrons failed the same check (1.6 eV off, no better than no change), and oxynitrides, the interface's own dipole and the other properties are unchecked.", "properties": {"barrier for holes": {"bar": "missed, with an error in a change of 0.63 eV, where 0.5 was allowed and predicting no change gives 1.03", "least_change_taken_as_resolved": "0.65 eV"}}, "failed": {"barrier for electrons": "an error in a change of 1.63 eV, against a bar of 0.50 and 1.60 for predicting no change"}}, "known_limit": "Against 12 measured cases on GaN and SiC, ten of this method's conduction edges were within about 0.8 eV, as often high as low. MgO's was about 3 eV too low, and that of an oxide of Al and Ti 1.5 eV too high. So a change in the barrier for electrons between insulators was no better than predicting none.", "caveats": ["By our own rule, a cell is partly crystallised if its cations' strongest Bragg peak is over half a perfect crystal's. Glassy ones have 0.15 to 0.4 of it, and some lie between.", "The hybrid's gaps of these glasses can miss those of real films by about 2 eV either way. Silica's is 9.9 eV against a measured 8.9 (Afanas'ev and Stesmans, 2000), and MgO's barriers on GaN are 2.3 eV for holes and 0.1 for electrons, against a measured 1.2 and 2.8 (Supardan and colleagues, 2019)."], "quench_ps": 13.8, "partly_crystallised": false, "strongest_bragg_peak_of_the_cations": 0.284, "barriers_ev": {"electrons": 1.697, "holes": 1.247}, "r2scan_gap_at_one_k_point_ev": 1.923, "largest_force_left_ev_angstrom": 0.071, "structure_from_learned_potential": {"lattice_angstrom": [[9.567, 5.524, 0.0], [-9.567, 5.524, 0.0], [0.0, 0.0, 46.945]], "sites_fractional": [["Ga", 0.0007, 0.5089, 0.5979], ["Ga", 0.1726, 0.8376, 0.5983], ["Ga", 0.0003, 0.006, 0.5951], ["Ga", 0.169, 0.3361, 0.5987], ["Ga", 0.332, 0.6652, 0.5981], ["Ga", 0.3361, 0.1683, 0.5994], ["Ga", 0.4956, 0.4991, 0.5991], ["Ga", 0.6665, 0.8372, 0.5884], ["Ga", 0.5063, 0.008, 0.5984], ["Ga", 0.6751, 0.3485, 0.5989], ["Ga", 0.834, 0.6778, 0.5967], ["Ga", 0.8378, 0.1757, 0.5972], ["N", 0.1695, 0.6716, 0.5837], ["N", 0.3383, 0.0049, 0.5842], ["N", 0.1706, 0.1704, 0.5842], ["N", 0.3339, 0.5018, 0.5836], ["N", 0.4988, 0.8369, 0.5839], ["N", 0.5014, 0.336, 0.585], ["N", 0.6617, 0.667, 0.583], ["N", 0.8332, 0.0049, 0.5822], ["N", 0.6717, 0.1768, 0.5847], ["N", 0.8368, 0.5118, 0.5834], ["N", 0.0056, 0.8408, 0.5839], ["N", 0.0039, 0.3411, 0.5843], ["Ga", 0.1666, 0.6671, 0.5426], ["Ga", 0.3336, 0.0009, 0.5428], ["Ga", 0.1688, 0.1684, 0.5426], ["Ga", 0.3335, 0.5001, 0.5426], ["Ga", 0.4968, 0.8335, 0.5416], ["Ga", 0.5001, 0.3332, 0.5432], ["Ga", 0.6656, 0.6639, 0.5412], ["Ga", 0.8352, 0.0026, 0.5406], ["Ga", 0.6672, 0.1684, 0.5429], ["Ga", 0.8338, 0.5007, 0.5423], ["Ga", 0.0014, 0.8338, 0.5423], ["Ga", 0.0014, 0.3352, 0.5428], ["N", 0.0, 0.5, 0.5287], ["N", 0.1667, 0.8333, 0.5287], ["N", 0.0, 0.0, 0.5287], ["N", 0.1667, 0.3333, 0.5287], ["N", 0.3333, 0.6667, 0.5287], ["N", 0.3333, 0.1667, 0.5287], ["N", 0.5, 0.5, 0.5287], ["N", 0.6667, 0.8333, 0.5287], ["N", 0.5, 0.0, 0.5287], ["N", 0.6667, 0.3333, 0.5287], ["N", 0.8333, 0.6667, 0.5287], ["N", 0.8333, 0.1667, 0.5287], ["Ga", 0.0, 0.5, 0.487], ["Ga", 0.1667, 0.8333, 0.487], ["Ga", 0.0, 0.0, 0.487], ["Ga", 0.1667, 0.3333, 0.487], ["Ga", 0.3333, 0.6667, 0.487], ["Ga", 0.3333, 0.1667, 0.487], ["Ga", 0.5, 0.5, 0.487], ["Ga", 0.6667, 0.8333, 0.487], ["Ga", 0.5, 0.0, 0.487], ["Ga", 0.6667, 0.3333, 0.487], ["Ga", 0.8333, 0.6667, 0.487], ["Ga", 0.8333, 0.1667, 0.487], ["N", 0.1667, 0.6667, 0.4734], ["N", 0.3333, 1.0, 0.4734], ["N", 0.1667, 0.1667, 0.4734], ["N", 0.3333, 0.5, 0.4734], ["N", 0.5, 0.8333, 0.4734], ["N", 0.5, 0.3333, 0.4734], ["N", 0.6667, 0.6667, 0.4734], ["N", 0.8333, 1.0, 0.4734], ["N", 0.6667, 0.1667, 0.4734], ["N", 0.8333, 0.5, 0.4734], ["N", 0.0, 0.8333, 0.4734], ["N", 1.0, 0.3333, 0.4734], ["Ga", 0.1667, 0.6667, 0.4317], ["Ga", 0.3333, 1.0, 0.4317], ["Ga", 0.1667, 0.1667, 0.4317], ["Ga", 0.3333, 0.5, 0.4317], ["Ga", 0.5, 0.8333, 0.4317], ["Ga", 0.5, 0.3333, 0.4317], ["Ga", 0.6667, 0.6667, 0.4317], ["Ga", 0.8333, 1.0, 0.4317], ["Ga", 0.6667, 0.1667, 0.4317], ["Ga", 0.8333, 0.5, 0.4317], ["Ga", 0.0, 0.8333, 0.4317], ["Ga", 1.0, 0.3333, 0.4317], ["N", 0.0, 0.5, 0.4181], ["N", 0.1667, 0.8333, 0.4181], ["N", 0.0, 0.0, 0.4181], ["N", 0.1667, 0.3333, 0.4181], ["N", 0.3333, 0.6667, 0.4181], ["N", 0.3333, 0.1667, 0.4181], ["N", 0.5, 0.5, 0.4181], ["N", 0.6667, 0.8333, 0.4181], ["N", 0.5, 0.0, 0.4181], ["N", 0.6667, 0.3333, 0.4181], ["N", 0.8333, 0.6667, 0.4181], ["N", 0.8333, 0.1667, 0.4181], ["Ga", 0.0, 0.5, 0.3764], ["Ga", 0.1667, 0.8333, 0.3764], ["Ga", 0.0, 0.0, 0.3764], ["Ga", 0.1667, 0.3333, 0.3764], ["Ga", 0.3333, 0.6667, 0.3764], ["Ga", 0.3333, 0.1667, 0.3764], ["Ga", 0.5, 0.5, 0.3764], ["Ga", 0.6667, 0.8333, 0.3764], ["Ga", 0.5, 0.0, 0.3764], ["Ga", 0.6667, 0.3333, 0.3764], ["Ga", 0.8333, 0.6667, 0.3764], ["Ga", 0.8333, 0.1667, 0.3764], ["N", 0.1667, 0.6667, 0.3627], ["N", 0.3333, 1.0, 0.3627], ["N", 0.1667, 0.1667, 0.3627], ["N", 0.3333, 0.5, 0.3627], ["N", 0.5, 0.8333, 0.3627], ["N", 0.5, 0.3333, 0.3627], ["N", 0.6667, 0.6667, 0.3627], ["N", 0.8333, 1.0, 0.3627], ["N", 0.6667, 0.1667, 0.3627], ["N", 0.8333, 0.5, 0.3627], ["N", 0.0, 0.8333, 0.3627], ["N", 1.0, 0.3333, 0.3627], ["H", 0.3333, 1.0, 0.341], ["H", 0.1667, 0.1667, 0.341], ["H", 0.3333, 0.5, 0.341], ["H", 0.5, 0.8333, 0.341], ["H", 0.6667, 0.6667, 0.341], ["H", 0.6667, 0.1667, 0.341], ["H", 0.8333, 0.5, 0.341], ["H", 0.0, 0.8333, 0.341], ["H", 1.0, 0.3333, 0.341], ["Ga", 0.0027, 0.5061, 0.0012], ["Ga", 0.1663, 0.8291, 0.9973], ["Ga", 0.0045, 0.0054, 0.9958], ["Ga", 0.1635, 0.3421, 0.9969], ["Ga", 0.3455, 0.666, 0.0028], ["Ga", 0.3326, 0.1702, 0.9949], ["Ga", 0.4971, 0.4888, 0.0001], ["Ga", 0.6691, 0.8389, 0.0022], ["Ga", 0.5012, 0.0035, 0.0071], ["Ga", 0.6765, 0.34, 0.9966], ["Ga", 0.8255, 0.6715, 0.9998], ["Ga", 0.8341, 0.1651, 0.0002], ["N", 0.1754, 0.6706, 0.0137], ["N", 0.3304, 0.001, 0.0112], ["N", 0.1688, 0.173, 0.0108], ["N", 0.3327, 0.4929, 0.0145], ["N", 0.5034, 0.8395, 0.016], ["N", 0.5024, 0.3241, 0.0126], ["N", 0.6581, 0.6647, 0.0144], ["N", 0.8406, 0.0024, 0.0141], ["N", 0.6689, 0.1705, 0.0135], ["N", 0.8345, 0.5071, 0.0135], ["N", 0.0028, 0.8371, 0.0115], ["N", 0.9978, 0.3359, 0.0137], ["Ga", 0.1676, 0.6676, 0.0552], ["Ga", 0.3305, 0.0006, 0.0549], ["Ga", 0.1669, 0.168, 0.0533], ["Ga", 0.3328, 0.4974, 0.0555], ["Ga", 0.5006, 0.8329, 0.0571], ["Ga", 0.5002, 0.3312, 0.0542], ["Ga", 0.6653, 0.6655, 0.0555], ["Ga", 0.8357, 0.0008, 0.0552], ["Ga", 0.6692, 0.1697, 0.0557], ["Ga", 0.8329, 0.5008, 0.0549], ["Ga", 0.0002, 0.8345, 0.0539], ["Ga", 0.0009, 0.3339, 0.055], ["N", 0.0, 0.5, 0.069], ["N", 0.1667, 0.8333, 0.069], ["N", 0.0, 0.0, 0.069], ["N", 0.1667, 0.3333, 0.069], ["N", 0.3333, 0.6667, 0.069], ["N", 0.3333, 0.1667, 0.069], ["N", 0.5, 0.5, 0.069], ["N", 0.6667, 0.8333, 0.069], ["N", 0.5, 0.0, 0.069], ["N", 0.6667, 0.3333, 0.069], ["N", 0.8333, 0.6667, 0.069], ["N", 0.8333, 0.1667, 0.069], ["Ga", 0.0, 0.5, 0.1106], ["Ga", 0.1667, 0.8333, 0.1106], ["Ga", 0.0, 0.0, 0.1106], ["Ga", 0.1667, 0.3333, 0.1106], ["Ga", 0.3333, 0.6667, 0.1106], ["Ga", 0.3333, 0.1667, 0.1106], ["Ga", 0.5, 0.5, 0.1106], ["Ga", 0.6667, 0.8333, 0.1106], ["Ga", 0.5, 0.0, 0.1106], ["Ga", 0.6667, 0.3333, 0.1106], ["Ga", 0.8333, 0.6667, 0.1106], ["Ga", 0.8333, 0.1667, 0.1106], ["N", 0.1667, 0.6667, 0.1243], ["N", 0.3333, 1.0, 0.1243], ["N", 0.1667, 0.1667, 0.1243], ["N", 0.3333, 0.5, 0.1243], ["N", 0.5, 0.8333, 0.1243], ["N", 0.5, 0.3333, 0.1243], ["N", 0.6667, 0.6667, 0.1243], ["N", 0.8333, 1.0, 0.1243], ["N", 0.6667, 0.1667, 0.1243], ["N", 0.8333, 0.5, 0.1243], ["N", 0.0, 0.8333, 0.1243], ["N", 1.0, 0.3333, 0.1243], ["Ga", 0.1667, 0.6667, 0.166], ["Ga", 0.3333, 1.0, 0.166], ["Ga", 0.1667, 0.1667, 0.166], ["Ga", 0.3333, 0.5, 0.166], ["Ga", 0.5, 0.8333, 0.166], ["Ga", 0.5, 0.3333, 0.166], ["Ga", 0.6667, 0.6667, 0.166], ["Ga", 0.8333, 1.0, 0.166], ["Ga", 0.6667, 0.1667, 0.166], ["Ga", 0.8333, 0.5, 0.166], ["Ga", 0.0, 0.8333, 0.166], ["Ga", 1.0, 0.3333, 0.166], ["N", 0.0, 0.5, 0.1796], ["N", 0.1667, 0.8333, 0.1796], ["N", 0.0, 0.0, 0.1796], ["N", 0.1667, 0.3333, 0.1796], ["N", 0.3333, 0.6667, 0.1796], ["N", 0.3333, 0.1667, 0.1796], ["N", 0.5, 0.5, 0.1796], ["N", 0.6667, 0.8333, 0.1796], ["N", 0.5, 0.0, 0.1796], ["N", 0.6667, 0.3333, 0.1796], ["N", 0.8333, 0.6667, 0.1796], ["N", 0.8333, 0.1667, 0.1796], ["Ga", 0.0, 0.5, 0.2213], ["Ga", 0.1667, 0.8333, 0.2213], ["Ga", 0.0, 0.0, 0.2213], ["Ga", 0.1667, 0.3333, 0.2213], ["Ga", 0.3333, 0.6667, 0.2213], ["Ga", 0.3333, 0.1667, 0.2213], ["Ga", 0.5, 0.5, 0.2213], ["Ga", 0.6667, 0.8333, 0.2213], ["Ga", 0.5, 0.0, 0.2213], ["Ga", 0.6667, 0.3333, 0.2213], ["Ga", 0.8333, 0.6667, 0.2213], ["Ga", 0.8333, 0.1667, 0.2213], ["N", 0.1667, 0.6667, 0.2349], ["N", 0.3333, 1.0, 0.2349], ["N", 0.1667, 0.1667, 0.2349], ["N", 0.3333, 0.5, 0.2349], ["N", 0.5, 0.8333, 0.2349], ["N", 0.5, 0.3333, 0.2349], ["N", 0.6667, 0.6667, 0.2349], ["N", 0.8333, 1.0, 0.2349], ["N", 0.6667, 0.1667, 0.2349], ["N", 0.8333, 0.5, 0.2349], ["N", 0.0, 0.8333, 0.2349], ["N", 1.0, 0.3333, 0.2349], ["H", 0.3333, 1.0, 0.2567], ["H", 0.1667, 0.1667, 0.2567], ["H", 0.3333, 0.5, 0.2567], ["H", 0.5, 0.8333, 0.2567], ["H", 0.6667, 0.6667, 0.2567], ["H", 0.6667, 0.1667, 0.2567], ["H", 0.8333, 0.5, 0.2567], ["H", 0.0, 0.8333, 0.2567], ["H", 1.0, 0.3333, 0.2567], ["B", 0.9989, 0.0381, 0.8349], ["O", 0.838, 0.6819, 0.7472], ["Y", 0.2059, 0.0687, 0.7801], ["Y", 0.6645, 0.4862, 0.7236], ["O", 0.667, 0.9567, 0.853], ["O", 0.13, 0.9075, 0.7474], ["Y", 0.8654, 0.5901, 0.6619], ["Y", 0.8196, 0.9931, 0.9345], ["Y", 0.4774, 0.1431, 0.733], ["O", 0.2012, 0.6617, 0.6927], ["O", 0.9534, 0.1869, 0.9077], ["O", 0.3862, 0.8646, 0.9144], ["O", 0.6961, 0.3807, 0.6375], ["O", 0.0164, 0.803, 0.6918], ["Y", 0.1165, 0.9771, 0.6609], ["O", 0.318, 0.1625, 0.9548], ["Y", 0.6857, 0.8364, 0.8186], ["O", 0.3979, 0.3873, 0.9066], ["O", 0.5168, 0.0102, 0.6371], ["O", 0.8248, 0.1566, 0.9618], ["O", 0.1848, 0.8505, 0.6374], ["O", 0.4938, 0.5049, 0.638], ["O", 0.1846, 0.3406, 0.6373], ["O", 0.7172, 0.3535, 0.9579], ["O", 0.2832, 0.4368, 0.8712], ["O", 0.1187, 0.4715, 0.8262], ["Y", 0.8072, 0.0558, 0.7622], ["O", 0.3181, 0.7228, 0.8563], ["Y", 0.169, 0.2227, 0.9312], ["O", 0.4973, 0.3051, 0.697], ["O", 0.9761, 0.0202, 0.6344], ["Y", 0.9174, 0.3394, 0.9357], ["O", 0.7104, 0.7953, 0.9061], ["Y", 0.5257, 0.4301, 0.7909], ["O", 0.5978, 0.0164, 0.7411], ["Y", 0.236, 0.971, 0.9226], ["Y", 0.5777, 0.6581, 0.9433], ["O", 0.329, 0.6615, 0.6368], ["Y", 0.0905, 0.707, 0.7267], ["O", 0.3274, 0.3756, 0.8123], ["Y", 0.8316, 0.7386, 0.8771], ["O", 0.1354, 0.0871, 0.8247], ["O", 0.8752, 0.5535, 0.8637], ["B", 0.865, 0.0402, 0.6436], ["O", 0.2089, 0.1142, 0.8943], ["B", 0.5053, 0.9995, 0.9158], ["O", 0.8054, 0.3485, 0.8945], ["O", 0.4785, 0.5081, 0.7437], ["O", 0.6303, 0.3337, 0.7591], ["B", 0.3483, 0.392, 0.7498], ["O", 0.3975, 0.6644, 0.9661], ["O", 0.4023, 0.0556, 0.7766], ["B", 0.8551, 0.3545, 0.7001], ["B", 0.8069, 0.4694, 0.887], ["B", 0.3604, 0.4795, 0.8958], ["O", 0.5741, 0.6732, 0.85], ["Y", 0.086, 0.3003, 0.801], ["O", 0.8672, 0.4852, 0.7056], ["Y", 0.2412, 0.6507, 0.9389], ["O", 0.1469, 0.3702, 0.9578], ["O", 0.9078, 0.8996, 0.841], ["O", 0.1655, 0.8109, 0.9573], ["O", 0.8592, 0.0434, 0.7168], ["O", 0.2628, 0.4369, 0.6942], ["B", 0.7866, 0.7209, 0.7707], ["Y", 0.0834, 0.2477, 0.7194], ["Y", 0.6267, 0.7043, 0.6597], ["O", 0.0753, 0.5444, 0.9082], ["O", 0.2756, 0.7284, 0.7483], ["Y", 0.3576, 0.5797, 0.8303], ["O", 0.6547, 0.0115, 0.796], ["Y", 0.5496, 0.1994, 0.662], ["O", 0.8589, 0.1551, 0.6353], ["O", 0.9746, 0.3472, 0.6973], ["O", 0.7992, 0.688, 0.9615], ["Y", 0.6858, 0.2247, 0.7948], ["O", 0.7021, 0.2455, 0.8422], ["O", 0.708, 0.6208, 0.688], ["O", 0.3471, 0.2688, 0.7558], ["O", 0.5083, 0.457, 0.9617], ["O", 0.4481, 0.0178, 0.6927], ["O", 0.893, 0.2662, 0.7781], ["Y", 0.32, 0.2559, 0.8608], ["O", 0.6333, 0.017, 0.9078], ["Y", 0.9373, 0.651, 0.9378], ["O", 0.017, 0.8041, 0.9035], ["Y", 0.3405, 0.3325, 0.6673], ["O", 0.4777, 0.1033, 0.921], ["Y", 0.5221, 0.8045, 0.8817], ["O", 0.0459, 0.1171, 0.7606], ["O", 0.9545, 0.1365, 0.8348], ["Y", 0.3551, 0.6228, 0.722], ["Y", 0.4434, 0.8793, 0.7769], ["O", 0.5112, 0.775, 0.6904], ["O", 0.8179, 0.7135, 0.6341], ["O", 0.5458, 0.2942, 0.82], ["O", 0.7141, 0.6368, 0.7926], ["B", 0.5951, 0.2742, 0.8463], ["Y", 0.8007, 0.1542, 0.8707], ["O", 0.747, 0.5262, 0.9056], ["Y", 0.1361, 0.4803, 0.6618], ["O", 0.234, 0.4097, 0.7515], ["Y", 0.5489, 0.3259, 0.9293], ["O", 0.396, 0.6031, 0.9095], ["O", 0.0191, 0.5322, 0.9624], ["O", 0.6678, 0.8564, 0.964], ["O", 0.1514, 0.1313, 0.6931], ["O", 0.3351, 0.161, 0.6396], ["O", 0.8075, 0.8555, 0.7694], ["O", 0.7251, 0.2399, 0.6952], ["O", 0.7609, 0.9382, 0.6592], ["O", 0.0165, 0.0301, 0.9559], ["Y", 0.0991, 0.5813, 0.8635], ["O", 0.997, 0.5259, 0.6366], ["Y", 0.9552, 0.9075, 0.7274], ["Y", 0.3486, 0.8322, 0.6634], ["Y", 0.6617, 0.0043, 0.6968], ["O", 0.5287, 0.2778, 0.87], ["O", 0.4779, 0.7192, 0.7954]]}, "structure_after_r2scan": {"lattice_angstrom": [[9.567, 5.524, 0.0], [-9.567, 5.524, 0.0], [0.0, 0.0, 46.945]], "sites_fractional": [["Ga", 0.9976, 0.5045, 0.5985], ["Ga", 0.1697, 0.8337, 0.5988], ["Ga", 0.9976, 0.0038, 0.5956], ["Ga", 0.1675, 0.3323, 0.5987], ["Ga", 0.3274, 0.6597, 0.5986], ["Ga", 0.332, 0.1634, 0.5999], ["Ga", 0.4937, 0.4965, 0.5986], ["Ga", 0.6644, 0.8349, 0.5887], ["Ga", 0.502, 0.0019, 0.599], ["Ga", 0.6703, 0.3429, 0.5998], ["Ga", 0.8329, 0.6752, 0.5977], ["Ga", 0.835, 0.172, 0.5977], ["N", 0.1658, 0.6675, 0.584], ["N", 0.3353, 0.001, 0.5846], ["N", 0.168, 0.1666, 0.5843], ["N", 0.3315, 0.4984, 0.5836], ["N", 0.4951, 0.8319, 0.5842], ["N", 0.498, 0.3319, 0.5853], ["N", 0.6616, 0.6652, 0.5835], ["N", 0.8313, 0.0029, 0.5823], ["N", 0.6682, 0.1721, 0.5853], ["N", 0.833, 0.5075, 0.5842], ["N", 0.0031, 0.8384, 0.5844], ["N", 0.0016, 0.3373, 0.5847], ["Ga", 0.1661, 0.6667, 0.5428], ["Ga", 0.3332, 0.0005, 0.5431], ["Ga", 0.1685, 0.1679, 0.5427], ["Ga", 0.333, 0.4997, 0.5426], ["Ga", 0.4962, 0.833, 0.5418], ["Ga", 0.4996, 0.3324, 0.5434], ["Ga", 0.6658, 0.6637, 0.5415], ["Ga", 0.8351, 0.0025, 0.5408], ["Ga", 0.6667, 0.1679, 0.5433], ["Ga", 0.8333, 0.5003, 0.5428], ["Ga", 0.0012, 0.8337, 0.5426], ["Ga", 0.0012, 0.3348, 0.543], ["N", 0.0, 0.5, 0.5287], ["N", 0.1667, 0.8333, 0.5287], ["N", 0.0, 0.0, 0.5287], ["N", 0.1667, 0.3333, 0.5287], ["N", 0.3333, 0.6667, 0.5287], ["N", 0.3333, 0.1667, 0.5287], ["N", 0.5, 0.5, 0.5287], ["N", 0.6667, 0.8333, 0.5287], ["N", 0.5, 0.0, 0.5287], ["N", 0.6667, 0.3333, 0.5287], ["N", 0.8333, 0.6667, 0.5287], ["N", 0.8333, 0.1667, 0.5287], ["Ga", 0.0, 0.5, 0.487], ["Ga", 0.1667, 0.8333, 0.487], ["Ga", 0.0, 0.0, 0.487], ["Ga", 0.1667, 0.3333, 0.487], ["Ga", 0.3333, 0.6667, 0.487], ["Ga", 0.3333, 0.1667, 0.487], ["Ga", 0.5, 0.5, 0.487], ["Ga", 0.6667, 0.8333, 0.487], ["Ga", 0.5, 0.0, 0.487], ["Ga", 0.6667, 0.3333, 0.487], ["Ga", 0.8333, 0.6667, 0.487], ["Ga", 0.8333, 0.1667, 0.487], ["N", 0.1667, 0.6667, 0.4734], ["N", 0.3333, 1.0, 0.4734], ["N", 0.1667, 0.1667, 0.4734], ["N", 0.3333, 0.5, 0.4734], ["N", 0.5, 0.8333, 0.4734], ["N", 0.5, 0.3333, 0.4734], ["N", 0.6667, 0.6667, 0.4734], ["N", 0.8333, 1.0, 0.4734], ["N", 0.6667, 0.1667, 0.4734], ["N", 0.8333, 0.5, 0.4734], ["N", 0.0, 0.8333, 0.4734], ["N", 1.0, 0.3333, 0.4734], ["Ga", 0.1667, 0.6667, 0.4317], ["Ga", 0.3333, 1.0, 0.4317], ["Ga", 0.1667, 0.1667, 0.4317], ["Ga", 0.3333, 0.5, 0.4317], ["Ga", 0.5, 0.8333, 0.4317], ["Ga", 0.5, 0.3333, 0.4317], ["Ga", 0.6667, 0.6667, 0.4317], ["Ga", 0.8333, 1.0, 0.4317], ["Ga", 0.6667, 0.1667, 0.4317], ["Ga", 0.8333, 0.5, 0.4317], ["Ga", 0.0, 0.8333, 0.4317], ["Ga", 1.0, 0.3333, 0.4317], ["N", 0.0, 0.5, 0.4181], ["N", 0.1667, 0.8333, 0.4181], ["N", 0.0, 0.0, 0.4181], ["N", 0.1667, 0.3333, 0.4181], ["N", 0.3333, 0.6667, 0.4181], ["N", 0.3333, 0.1667, 0.4181], ["N", 0.5, 0.5, 0.4181], ["N", 0.6667, 0.8333, 0.4181], ["N", 0.5, 0.0, 0.4181], ["N", 0.6667, 0.3333, 0.4181], ["N", 0.8333, 0.6667, 0.4181], ["N", 0.8333, 0.1667, 0.4181], ["Ga", 0.0, 0.5, 0.3764], ["Ga", 0.1667, 0.8333, 0.3764], ["Ga", 0.0, 0.0, 0.3764], ["Ga", 0.1667, 0.3333, 0.3764], ["Ga", 0.3333, 0.6667, 0.3764], ["Ga", 0.3333, 0.1667, 0.3764], ["Ga", 0.5, 0.5, 0.3764], ["Ga", 0.6667, 0.8333, 0.3764], ["Ga", 0.5, 0.0, 0.3764], ["Ga", 0.6667, 0.3333, 0.3764], ["Ga", 0.8333, 0.6667, 0.3764], ["Ga", 0.8333, 0.1667, 0.3764], ["N", 0.1667, 0.6667, 0.3627], ["N", 0.3333, 1.0, 0.3627], ["N", 0.1667, 0.1667, 0.3627], ["N", 0.3333, 0.5, 0.3627], ["N", 0.5, 0.8333, 0.3627], ["N", 0.5, 0.3333, 0.3627], ["N", 0.6667, 0.6667, 0.3627], ["N", 0.8333, 1.0, 0.3627], ["N", 0.6667, 0.1667, 0.3627], ["N", 0.8333, 0.5, 0.3627], ["N", 0.0, 0.8333, 0.3627], ["N", 1.0, 0.3333, 0.3627], ["H", 0.3333, 1.0, 0.341], ["H", 0.1667, 0.1667, 0.341], ["H", 0.3333, 0.5, 0.341], ["H", 0.5, 0.8333, 0.341], ["H", 0.6667, 0.6667, 0.341], ["H", 0.6667, 0.1667, 0.341], ["H", 0.8333, 0.5, 0.341], ["H", 0.0, 0.8333, 0.341], ["H", 1.0, 0.3333, 0.341], ["Ga", 0.0014, 0.5015, 0.001], ["Ga", 0.1644, 0.8249, 0.9975], ["Ga", 0.0034, 0.0019, 0.9964], ["Ga", 0.1639, 0.3392, 0.9971], ["Ga", 0.3444, 0.6632, 0.0026], ["Ga", 0.3313, 0.1663, 0.9956], ["Ga", 0.4977, 0.4854, 0.001], ["Ga", 0.668, 0.8349, 0.0022], ["Ga", 0.5009, 0.0012, 0.0069], ["Ga", 0.6755, 0.3369, 0.997], ["Ga", 0.8255, 0.6693, 1.0], ["Ga", 0.8334, 0.1614, 0.0004], ["N", 0.174, 0.6664, 0.0135], ["N", 0.3293, 0.9973, 0.0113], ["N", 0.1681, 0.1704, 0.0111], ["N", 0.3331, 0.4909, 0.0146], ["N", 0.5026, 0.8367, 0.0158], ["N", 0.5016, 0.3201, 0.0132], ["N", 0.6585, 0.6621, 0.0147], ["N", 0.8392, 0.9987, 0.0142], ["N", 0.6689, 0.1679, 0.0136], ["N", 0.8347, 0.5047, 0.0134], ["N", 0.0025, 0.8345, 0.0119], ["N", 0.9976, 0.3326, 0.0137], ["Ga", 0.1674, 0.667, 0.055], ["Ga", 0.3303, 0.0001, 0.0548], ["Ga", 0.1667, 0.1677, 0.0534], ["Ga", 0.3327, 0.4971, 0.0554], ["Ga", 0.5005, 0.8327, 0.0568], ["Ga", 0.5001, 0.3305, 0.0545], ["Ga", 0.6655, 0.6654, 0.0556], ["Ga", 0.8355, 0.0003, 0.0551], ["Ga", 0.669, 0.1694, 0.0555], ["Ga", 0.833, 0.5007, 0.0548], ["Ga", 0.0001, 0.8342, 0.054], ["Ga", 0.0008, 0.3335, 0.0549], ["N", 0.0, 0.5, 0.069], ["N", 0.1667, 0.8333, 0.069], ["N", 0.0, 0.0, 0.069], ["N", 0.1667, 0.3333, 0.069], ["N", 0.3333, 0.6667, 0.069], ["N", 0.3333, 0.1667, 0.069], ["N", 0.5, 0.5, 0.069], ["N", 0.6667, 0.8333, 0.069], ["N", 0.5, 0.0, 0.069], ["N", 0.6667, 0.3333, 0.069], ["N", 0.8333, 0.6667, 0.069], ["N", 0.8333, 0.1667, 0.069], ["Ga", 0.0, 0.5, 0.1106], ["Ga", 0.1667, 0.8333, 0.1106], ["Ga", 0.0, 0.0, 0.1106], ["Ga", 0.1667, 0.3333, 0.1106], ["Ga", 0.3333, 0.6667, 0.1106], ["Ga", 0.3333, 0.1667, 0.1106], ["Ga", 0.5, 0.5, 0.1106], ["Ga", 0.6667, 0.8333, 0.1106], ["Ga", 0.5, 0.0, 0.1106], ["Ga", 0.6667, 0.3333, 0.1106], ["Ga", 0.8333, 0.6667, 0.1106], ["Ga", 0.8333, 0.1667, 0.1106], ["N", 0.1667, 0.6667, 0.1243], ["N", 0.3333, 1.0, 0.1243], ["N", 0.1667, 0.1667, 0.1243], ["N", 0.3333, 0.5, 0.1243], ["N", 0.5, 0.8333, 0.1243], ["N", 0.5, 0.3333, 0.1243], ["N", 0.6667, 0.6667, 0.1243], ["N", 0.8333, 1.0, 0.1243], ["N", 0.6667, 0.1667, 0.1243], ["N", 0.8333, 0.5, 0.1243], ["N", 0.0, 0.8333, 0.1243], ["N", 1.0, 0.3333, 0.1243], ["Ga", 0.1667, 0.6667, 0.166], ["Ga", 0.3333, 1.0, 0.166], ["Ga", 0.1667, 0.1667, 0.166], ["Ga", 0.3333, 0.5, 0.166], ["Ga", 0.5, 0.8333, 0.166], ["Ga", 0.5, 0.3333, 0.166], ["Ga", 0.6667, 0.6667, 0.166], ["Ga", 0.8333, 1.0, 0.166], ["Ga", 0.6667, 0.1667, 0.166], ["Ga", 0.8333, 0.5, 0.166], ["Ga", 0.0, 0.8333, 0.166], ["Ga", 1.0, 0.3333, 0.166], ["N", 0.0, 0.5, 0.1796], ["N", 0.1667, 0.8333, 0.1796], ["N", 0.0, 0.0, 0.1796], ["N", 0.1667, 0.3333, 0.1796], ["N", 0.3333, 0.6667, 0.1796], ["N", 0.3333, 0.1667, 0.1796], ["N", 0.5, 0.5, 0.1796], ["N", 0.6667, 0.8333, 0.1796], ["N", 0.5, 0.0, 0.1796], ["N", 0.6667, 0.3333, 0.1796], ["N", 0.8333, 0.6667, 0.1796], ["N", 0.8333, 0.1667, 0.1796], ["Ga", 0.0, 0.5, 0.2213], ["Ga", 0.1667, 0.8333, 0.2213], ["Ga", 0.0, 0.0, 0.2213], ["Ga", 0.1667, 0.3333, 0.2213], ["Ga", 0.3333, 0.6667, 0.2213], ["Ga", 0.3333, 0.1667, 0.2213], ["Ga", 0.5, 0.5, 0.2213], ["Ga", 0.6667, 0.8333, 0.2213], ["Ga", 0.5, 0.0, 0.2213], ["Ga", 0.6667, 0.3333, 0.2213], ["Ga", 0.8333, 0.6667, 0.2213], ["Ga", 0.8333, 0.1667, 0.2213], ["N", 0.1667, 0.6667, 0.2349], ["N", 0.3333, 1.0, 0.2349], ["N", 0.1667, 0.1667, 0.2349], ["N", 0.3333, 0.5, 0.2349], ["N", 0.5, 0.8333, 0.2349], ["N", 0.5, 0.3333, 0.2349], ["N", 0.6667, 0.6667, 0.2349], ["N", 0.8333, 1.0, 0.2349], ["N", 0.6667, 0.1667, 0.2349], ["N", 0.8333, 0.5, 0.2349], ["N", 0.0, 0.8333, 0.2349], ["N", 1.0, 0.3333, 0.2349], ["H", 0.3333, 1.0, 0.2567], ["H", 0.1667, 0.1667, 0.2567], ["H", 0.3333, 0.5, 0.2567], ["H", 0.5, 0.8333, 0.2567], ["H", 0.6667, 0.6667, 0.2567], ["H", 0.6667, 0.1667, 0.2567], ["H", 0.8333, 0.5, 0.2567], ["H", 0.0, 0.8333, 0.2567], ["H", 1.0, 0.3333, 0.2567], ["B", 0.9936, 0.0118, 0.8348], ["O", 0.8262, 0.661, 0.7471], ["Y", 0.1931, 0.0487, 0.7817], ["Y", 0.6509, 0.4638, 0.7243], ["O", 0.6698, 0.9379, 0.8537], ["O", 0.1193, 0.8857, 0.7491], ["Y", 0.8527, 0.5705, 0.6628], ["Y", 0.8149, 0.9795, 0.9345], ["Y", 0.4546, 0.1192, 0.734], ["O", 0.1895, 0.6398, 0.6934], ["O", 0.9457, 0.1728, 0.9077], ["O", 0.3801, 0.8496, 0.9142], ["O", 0.6816, 0.3662, 0.6388], ["O", 0.0027, 0.7786, 0.6924], ["Y", 0.0966, 0.9536, 0.6615], ["O", 0.3133, 0.1547, 0.9556], ["Y", 0.6723, 0.8102, 0.8188], ["O", 0.3959, 0.3772, 0.9099], ["O", 0.5037, 0.9926, 0.6378], ["O", 0.8241, 0.1463, 0.9621], ["O", 0.1763, 0.8374, 0.638], ["O", 0.4913, 0.5022, 0.6377], ["O", 0.181, 0.3291, 0.6373], ["O", 0.715, 0.3457, 0.9584], ["O", 0.2805, 0.4122, 0.8722], ["O", 0.1047, 0.4529, 0.8282], ["Y", 0.793, 0.0344, 0.7641], ["O", 0.3102, 0.7054, 0.8567], ["Y", 0.1637, 0.2118, 0.9314], ["O", 0.4816, 0.2835, 0.6977], ["O", 0.9688, 0.0138, 0.6349], ["Y", 0.9075, 0.3249, 0.935], ["O", 0.7053, 0.7801, 0.9065], ["Y", 0.5078, 0.4067, 0.7911], ["O", 0.5819, 0.9985, 0.7428], ["Y", 0.2318, 0.9573, 0.9232], ["Y", 0.5696, 0.6443, 0.943], ["O", 0.3154, 0.6449, 0.6373], ["Y", 0.0746, 0.6845, 0.7277], ["O", 0.3058, 0.3488, 0.8124], ["Y", 0.8213, 0.7199, 0.8773], ["O", 0.1313, 0.0499, 0.8272], ["O", 0.8603, 0.5342, 0.8635], ["B", 0.8567, 0.0322, 0.6441], ["O", 0.2023, 0.0998, 0.8956], ["B", 0.5, 0.9836, 0.9168], ["O", 0.7932, 0.3303, 0.8942], ["O", 0.4626, 0.4834, 0.7439], ["O", 0.6091, 0.3101, 0.7597], ["B", 0.3321, 0.3678, 0.7496], ["O", 0.3925, 0.6579, 0.9658], ["O", 0.393, 0.0365, 0.779], ["B", 0.842, 0.3336, 0.7002], ["B", 0.7945, 0.4511, 0.887], ["B", 0.3576, 0.4628, 0.8966], ["O", 0.5617, 0.6515, 0.851], ["Y", 0.0714, 0.2874, 0.8006], ["O", 0.8531, 0.4635, 0.7062], ["Y", 0.2333, 0.632, 0.9381], ["O", 0.1484, 0.3643, 0.9579], ["O", 0.8953, 0.8749, 0.8405], ["O", 0.1581, 0.7991, 0.9578], ["O", 0.843, 0.0237, 0.7189], ["O", 0.2478, 0.4095, 0.6944], ["B", 0.773, 0.6986, 0.7705], ["Y", 0.0672, 0.2236, 0.7199], ["Y", 0.6242, 0.6966, 0.6604], ["O", 0.0667, 0.5256, 0.9071], ["O", 0.2585, 0.7014, 0.7492], ["Y", 0.3439, 0.556, 0.8321], ["O", 0.6361, 0.9819, 0.7973], ["Y", 0.5375, 0.179, 0.6629], ["O", 0.8491, 0.1467, 0.636], ["O", 0.962, 0.3272, 0.6978], ["O", 0.8002, 0.6827, 0.9618], ["Y", 0.6546, 0.1914, 0.7953], ["O", 0.675, 0.2104, 0.8427], ["O", 0.6899, 0.5963, 0.6881], ["O", 0.3291, 0.2439, 0.7558], ["O", 0.5134, 0.4514, 0.9632], ["O", 0.4332, 0.9972, 0.6938], ["O", 0.8691, 0.2422, 0.7805], ["Y", 0.303, 0.2269, 0.8597], ["O", 0.6276, 0.0025, 0.9079], ["Y", 0.9302, 0.6371, 0.9379], ["O", 0.0121, 0.7856, 0.9029], ["Y", 0.3453, 0.3306, 0.6658], ["O", 0.4746, 0.0848, 0.9257], ["Y", 0.5155, 0.7905, 0.8818], ["O", 0.0322, 0.0996, 0.7629], ["O", 0.9597, 0.1178, 0.8342], ["Y", 0.3389, 0.5992, 0.7222], ["Y", 0.4266, 0.8524, 0.7778], ["O", 0.5005, 0.7555, 0.6914], ["O", 0.8208, 0.7085, 0.6356], ["O", 0.5258, 0.2749, 0.8218], ["O", 0.697, 0.6114, 0.7919], ["B", 0.5733, 0.2453, 0.8475], ["Y", 0.797, 0.1387, 0.8701], ["O", 0.7383, 0.5092, 0.9062], ["Y", 0.1233, 0.4601, 0.6622], ["O", 0.2185, 0.387, 0.7517], ["Y", 0.5408, 0.31, 0.9303], ["O", 0.389, 0.5888, 0.909], ["O", 0.0146, 0.5189, 0.962], ["O", 0.6636, 0.8437, 0.9641], ["O", 0.1163, 0.0836, 0.6974], ["O", 0.3269, 0.1504, 0.6402], ["O", 0.7969, 0.8344, 0.7704], ["O", 0.7121, 0.2192, 0.6954], ["O", 0.7553, 0.9302, 0.6604], ["O", 0.0125, 0.022, 0.9567], ["Y", 0.0874, 0.5747, 0.8633], ["O", 0.9869, 0.5105, 0.6374], ["Y", 0.9489, 0.893, 0.7279], ["Y", 0.3346, 0.8135, 0.6642], ["Y", 0.6472, 0.9853, 0.6989], ["O", 0.5075, 0.2451, 0.8717], ["O", 0.4608, 0.6921, 0.7964]]}, "definitions": "The barrier for holes is the channel's valence edge less the insulator's, and that for electrons is the insulator's conduction edge less the channel's. By our own rule, the glass's valence edge passes over one filled level for every 20 anions, which in oxides usually puts it 0.2 to 0.7 eV under the highest, and with nitrogen can put it further. Its conduction edge passes over up to as many empty levels that are spread over fewer than ten atoms.", "run_times": ["r²SCAN and HSE06 on the channel's crystal (4 atoms): 11 s on 16 vCPUs (Intel Xeon).", "melt, quench and vibrations of the glass with PET-MAD, 6 runs (100 atoms): 907 to 968 s each on 4 vCPUs (Intel Xeon).", "r²SCAN relaxation of the glass in the DFT code, 6 runs (100 atoms): 92 to 464 s each on 16 vCPUs (AMD EPYC, Intel Xeon).", "levels of the glass in the DFT code, once with HSE06 and twice with dielectric-dependent PBE0, 6 runs (100 atoms): 196 to 310 s each on 16 vCPUs (AMD EPYC, Intel Xeon).", "melt and quench of the insulator on the channel with PET-MAD, 10 runs (287 atoms): 517 to 1,696 s each on 16 vCPUs (AMD EPYC, Intel Xeon).", "r²SCAN relaxation of the stack in the DFT code, 10 runs (377 atoms): 477 to 1,384 s each on 16 vCPUs (Intel Xeon)."]}